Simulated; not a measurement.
{"material": "amorphous Si₅₂Al₃₆B₁₂ oxide", "family": "silicate glasses and oxynitrides", "design": {"base": "Si", "second": "B", "second_percent": 12, "third": "Al", "third_percent": 36, "fourth": null, "fourth_percent": 0, "nitrogen": 0}, "nominal_atomic_percent": {"Al": 13.04, "B": 4.35, "O": 63.77, "Si": 18.84}, "method": "One cell of this glass, which learned potentials quenched from the melt and DFT then relaxed. One cell's values scatter about the glass's. Springs kept the hot anions from pairing. So fast a quench leaves more disorder than a real glass has, and the composition may really crystallise or unmix. VASP then calculated the cells in r²SCAN+rVV10 at one k-point, without spin. A learned potential proposes how the ions follow a strain or a field, and directions in which it slides are pinned. That can leave one cell's modulus a fifth too high. The moduli are Voigt's averages, an upper bound. Neighbours are counted within 1.32 times the cation's usual distance to its three nearest anions, and their means are over the cations. The mean bond length averages each kind of bond's median. The formation energy is from the elements' crystals and molecules, with no correction. The electrons' responses are plain r²SCAN's. The spectrum is of independent electrons on a finer mesh, with the empty bands raised by HSE06's shift. Tauc's line is fitted where α is 30,000 to 200,000 per cm, and no gap is given where it ends well below the cells' lowest transitions. The index is at 633 nm, from ε∞ in a finite field, with that spectrum's dispersion.", "check_against_measurements": {"summary": "Against measurements on dense films and bulk glasses of oxides and oxynitrides, this method's mean error, and its root-mean-square error in a change, were: density 1% low and 5% (45 cases); Young's modulus 18% low and 21% (29 cases); index 1% high and 3% (34 cases); dielectric constant κ 3% low and 37% (76 cases); Tauc gap 13% low and 23% (31 cases, and 1 with no value). Over amorphous materials of all sorts, they were 1% high and 2% for 50 bond lengths, and 1% high and 13% for 53 coordination numbers. No formation energy or thermal conductivity was compared.", "properties": {"density": {"bar": "met", "least_change_taken_as_resolved": "12%"}, "Young's modulus": {"bar": "missed, with an error in a change of 21% (23% among films), against a bar of 11% and 64% for predicting no change", "least_change_taken_as_resolved": "26%"}, "refractive index": {"bar": "missed, with an error in a change of 4.1% among films, against a bar of 3.5% and 19% for predicting no change", "least_change_taken_as_resolved": "7%"}, "dielectric constant κ": {"bar": "missed, with an error in a change of 37% (45% among films), against a bar of 15% and 90% for predicting no change", "least_change_taken_as_resolved": "57%"}, "Tauc gap": {"bar": "missed, with an error in a change of 23%, against a bar of 9% and 39% for predicting no change", "least_change_taken_as_resolved": "26%"}, "mean bond length": {"bar": "missed, with an error in a change of 2.7% among films, against a bar of 2% and 22% for predicting no change", "least_change_taken_as_resolved": "4%"}, "mean coordination number": {"bar": "missed, with an error in a change of 13% (15% among films), against a bar of 10% and 69% for predicting no change", "least_change_taken_as_resolved": "17%"}}}, "atoms_in_the_cell": {"Al": 14, "B": 4, "O": 65, "Si": 19}, "density_g_per_cm3": 2.185, "youngs_modulus_gpa": 64.085, "mean_coordination": 4.0, "mean_bond_length_angstrom": 1.67, "formation_energy_ev_per_atom": -2.969, "static_dielectric_constant": 4.459, "refractive_index": 1.467, "tauc_gap_ev": 6.883, "bulk_modulus_gpa": 38.285, "shear_modulus_gpa": 26.242, "electronic_dielectric_constant": 2.128, "hse06_gap_between_levels_at_gamma_ev": 6.243, "failures": [], "structure_from_the_learned_potential": {"cubic_cell_side_angstrom": 11.505, "positions_angstrom": {"Al": [[0.601, 0.24, 3.625], [7.183, 7.04, 8.416], [4.961, 3.244, 4.413], [6.521, 4.564, 9.114], [9.68, 4.026, 5.95], [10.117, 5.349, 1.945], [9.138, 6.326, 10.553], [7.289, 6.251, 1.633], [7.671, 4.042, 3.189], [4.875, 4.296, 1.396], [3.331, 1.655, 6.444], [7.793, 1.761, 4.377], [10.53, 8.748, 10.448], [4.752, 0.141, 4.951]], "B": [[7.472, 8.741, 10.326], [3.285, 9.738, 0.656], [4.591, 10.036, 2.684], [9.389, 2.332, 2.055]], "O": [[6.746, 0.474, 7.889], [10.917, 7.0, 10.482], [0.828, 2.778, 11.229], [11.102, 9.411, 0.389], [4.234, 4.254, 3.195], [10.326, 4.775, 10.099], [10.999, 9.484, 8.993], [8.784, 8.18, 10.382], [10.797, 2.257, 5.966], [5.97, 5.814, 7.846], [10.633, 11.5, 7.32], [1.366, 6.664, 5.205], [6.599, 8.311, 9.406], [5.381, 4.271, 10.384], [7.07, 9.59, 11.308], [9.223, 3.757, 2.228], [6.861, 3.077, 8.332], [1.532, 5.145, 10.287], [3.505, 6.862, 3.72], [4.583, 1.973, 7.528], [0.898, 1.989, 3.881], [2.12, 10.071, 0.041], [5.22, 4.193, 5.825], [0.644, 11.271, 1.999], [7.932, 5.906, 3.344], [8.509, 3.376, 4.77], [3.532, 11.313, 6.298], [5.794, 9.816, 2.072], [1.726, 5.027, 3.229], [5.369, 1.626, 9.948], [0.612, 3.359, 8.722], [8.524, 8.07, 4.86], [6.461, 2.76, 3.648], [6.512, 6.471, 5.421], [3.403, 10.007, 2.002], [0.088, 4.318, 5.183], [10.784, 6.025, 3.413], [9.11, 5.659, 5.734], [10.119, 2.187, 9.912], [3.685, 5.621, 1.303], [1.314, 10.072, 7.123], [2.971, 8.734, 5.644], [7.923, 10.036, 6.514], [3.104, 2.996, 9.845], [10.627, 11.503, 4.578], [8.873, 6.112, 0.823], [0.136, 0.277, 11.004], [4.423, 2.778, 0.7], [7.784, 5.761, 9.562], [10.18, 1.912, 1.042], [6.269, 7.453, 1.033], [1.712, 10.82, 4.564], [6.493, 0.469, 5.215], [8.412, 7.658, 7.434], [4.123, 1.774, 4.818], [9.684, 3.825, 7.696], [11.491, 5.294, 0.924], [6.577, 4.644, 1.744], [4.59, 10.31, 3.987], [8.632, 1.001, 5.944], [10.422, 9.073, 6.452], [1.909, 2.583, 6.295], [8.698, 1.517, 2.871], [3.929, 6.437, 6.25], [4.356, 9.147, 0.009]], "Si": [[8.862, 8.705, 6.323], [4.555, 2.869, 10.615], [5.895, 1.792, 8.412], [8.073, 6.514, 4.902], [3.213, 5.527, 2.826], [1.611, 3.517, 10.01], [5.839, 8.978, 0.689], [2.925, 7.199, 5.217], [5.373, 5.699, 6.286], [10.5, 3.481, 8.998], [0.583, 5.614, 4.226], [2.33, 10.2, 5.864], [10.272, 0.707, 5.932], [0.643, 10.621, 0.557], [7.41, 0.023, 6.514], [11.253, 9.989, 7.522], [0.717, 2.751, 5.254], [0.114, 5.579, 10.89], [11.055, 1.752, 11.199]]}}, "structure_relaxed_by_dft": {"cubic_cell_side_angstrom": 11.487, "positions_angstrom": {"Al": [[0.596, 0.256, 3.619], [7.181, 7.021, 8.4], [4.949, 3.236, 4.399], [6.512, 4.557, 9.099], [9.664, 4.023, 5.941], [10.109, 5.332, 1.939], [9.133, 6.306, 10.534], [7.282, 6.232, 1.622], [7.663, 4.029, 3.183], [4.866, 4.29, 1.394], [3.329, 1.661, 6.438], [7.772, 1.762, 4.383], [10.508, 8.732, 10.44], [4.74, 0.138, 4.948]], "B": [[7.46, 8.727, 10.302], [3.274, 9.707, 0.656], [4.581, 9.985, 2.693], [9.389, 2.321, 2.066]], "O": [[6.74, 0.465, 7.892], [10.915, 6.997, 10.481], [0.83, 2.775, 11.211], [11.065, 9.401, 0.403], [4.226, 4.255, 3.189], [10.318, 4.779, 10.073], [10.982, 9.474, 8.99], [8.773, 8.157, 10.358], [10.77, 2.269, 5.954], [5.975, 5.794, 7.828], [10.614, 0.009, 7.32], [1.361, 6.662, 5.204], [6.589, 8.3, 9.376], [5.37, 4.261, 10.367], [7.063, 9.579, 11.289], [9.222, 3.751, 2.23], [6.862, 3.067, 8.328], [1.544, 5.136, 10.262], [3.498, 6.863, 3.709], [4.581, 1.973, 7.523], [0.859, 2.009, 3.848], [2.11, 10.047, 0.042], [5.202, 4.181, 5.812], [0.647, 11.247, 2.004], [7.916, 5.894, 3.331], [8.483, 3.38, 4.771], [3.542, 11.3, 6.309], [5.784, 9.76, 2.076], [1.72, 5.023, 3.23], [5.369, 1.611, 9.951], [0.607, 3.342, 8.704], [8.51, 8.067, 4.835], [6.445, 2.755, 3.639], [6.501, 6.461, 5.402], [3.39, 9.951, 2.012], [0.074, 4.325, 5.169], [10.764, 6.045, 3.393], [9.11, 5.658, 5.715], [10.091, 2.188, 9.911], [3.682, 5.616, 1.292], [1.312, 10.068, 7.122], [2.959, 8.738, 5.622], [7.915, 10.021, 6.503], [3.103, 2.976, 9.823], [10.616, 11.487, 4.58], [8.867, 6.088, 0.82], [0.141, 0.275, 10.984], [4.402, 2.773, 0.708], [7.774, 5.748, 9.551], [10.184, 1.903, 1.056], [6.263, 7.42, 0.988], [1.726, 10.868, 4.582], [6.476, 0.477, 5.216], [8.398, 7.637, 7.406], [4.109, 1.768, 4.808], [9.652, 3.814, 7.685], [11.484, 5.268, 0.92], [6.57, 4.624, 1.734], [4.592, 10.284, 3.993], [8.614, 1.002, 5.941], [10.412, 9.065, 6.443], [1.901, 2.58, 6.268], [8.693, 1.515, 2.89], [3.927, 6.438, 6.24], [4.35, 9.137, 11.482]], "Si": [[8.852, 8.691, 6.302], [4.546, 2.857, 10.605], [5.89, 1.784, 8.411], [8.063, 6.507, 4.885], [3.204, 5.527, 2.816], [1.614, 3.508, 9.987], [5.833, 8.95, 0.677], [2.92, 7.199, 5.208], [5.366, 5.689, 6.276], [10.477, 3.474, 8.983], [0.573, 5.623, 4.218], [2.333, 10.204, 5.868], [10.252, 0.716, 5.928], [0.637, 10.602, 0.559], [7.396, 0.022, 6.511], [11.234, 9.983, 7.519], [0.703, 2.761, 5.232], [0.13, 5.575, 10.873], [11.04, 1.749, 11.188]]}}, "run_times": ["melt and quench on the learned potential PET-MAD-S 1.6, 6 runs (97 to 102 atoms): 4,353 to 8,092 s each on 4 vCPUs (AMD EPYC, Intel Xeon).", "r²SCAN+rVV10 relaxation in VASP, 6 runs (97 to 102 atoms): 160 to 468 s each on 16 vCPUs (AMD EPYC, Intel Xeon).", "r²SCAN response to a field in VASP, 4 runs (97 to 102 atoms): 732 to 1,734 s each on 16 vCPUs (AMD EPYC, Intel Xeon).", "r²SCAN response to a field in VASP (again, by damped steps, as the Born charges had missed their sum rule), 2 runs (102 atoms): 1,702 to 2,540 s each on 16 vCPUs (AMD EPYC).", "r²SCAN+rVV10 force constants in VASP, 4 runs (97 to 102 atoms): 414 to 715 s each on 16 vCPUs (AMD EPYC, Intel Xeon).", "r²SCAN+rVV10 elastic constants in VASP, 6 runs (97 to 102 atoms): 672 to 2,057 s each on 16 vCPUs (AMD EPYC, Intel Xeon).", "HSE06 levels in VASP, 4 runs (97 to 102 atoms): 112 to 189 s each on 16 vCPUs (AMD EPYC, Intel Xeon).", "r²SCAN optical spectrum in VASP, 4 runs (97 to 102 atoms): 396 to 409 s each on 16 vCPUs (AMD EPYC, Intel Xeon)."]}